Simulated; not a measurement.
{"formula": "CoNi5Zn4", "space_group": "P4/mmm", "property": "orbital make-up of the electronic states", "method": {"name": "r²SCAN, with Löwdin's projections of the states", "program": "our DFT code", "known_error": "In our tests on 61 crystals, our DFT code and VASP agreed within 0.05 eV on a centre and 1 point on a share nine times in ten, but another choice of orbitals often changes a share by 10 to 60% of itself, and typically moves a centre by 0.1 eV, or by 0.3 for an early metal's d and 0.7 for a metal's p."}, "notes": ["Our DFT code projects the states on free atoms' orbitals, made orthogonal by Löwdin's method, and our own script averages over energy, so counts and shares are approximate.", "A shell's centre is the mean energy of the middle 80% of its filled states, over all its element's atoms, and its marks are the means around their 10% and 90% points. Its count includes its share of the bonds, so a formally empty shell has one too.", "In our tests against measurement (in arXiv:1505.05245 and arXiv:2007.11150), r²SCAN put the d states of Zn and Cd 1.6 to 3.2 eV too high.", "Energies are from the Fermi level, and states are counted down to −12 eV, or −17 for Zn 3d. A shell may have gaps between its marks, so its centre is a mean and needn't be a level. Weight in a distant band can pull a mark far out, and the centre too.", "Densities of states are of both spins, and are converged to about 5%, except beside narrow peaks and in dips. Those at the Fermi level are averaged over about 0.1 eV, so beside a steep edge they take in its tail.", "The rest of the states lies in shells that aren't named, such as most elements' outer s, or in no orbital, as between the atoms. Most metals' empty p shells aren't projected on, so their neighbours' counts and shares take in part of that weight.", "The remaining notes are on the crystal's structure and ground state.", "r²SCAN puts the magnetic metals Cr, Fe and Co too low in energy beside many of their compounds, so one that has been made can seem unstable, most of all where that element is among its competing phases.", "r²SCAN can give a metal moments that are too large, or that the real one lacks, and can choose the wrong order."], "caution": "The crystal's structure or ground state is in some doubt; see the notes after the results.", "structure": {"cell": {"a": 2.618, "c": 16.633}, "sites": [["Co", "1a", 0, 0, 0], ["Ni", "1d", 0.5, 0.5, 0.5], ["Ni", "2h", 0.5, 0.5, 0.0958], ["Ni", "2h", 0.5, 0.5, 0.2995], ["Zn", "2g", 0, 0, 0.1991], ["Zn", "2g", 0, 0, 0.3998]], "relaxed_in": "r²SCAN", "starting_structure": "a calculated one from the Alexandria database"}, "values": {"filled_shells": {"Co 3d": {"electrons_per_atom": 7.7, "centre_eV": -3.14, "lower_mark_eV": -5.0, "upper_mark_eV": -0.9}, "Ni 3d": {"electrons_per_atom": 9.0, "centre_eV": -1.89, "lower_mark_eV": -3.7, "upper_mark_eV": -0.8}, "Zn 3d": {"electrons_per_atom": 10.0, "centre_eV": -7.48, "lower_mark_eV": -8.0, "upper_mark_eV": -6.8}}, "states_at_the_fermi_level_per_eV_per_atom": 0.43, "mean_states_per_eV_per_atom_in_ranges_from_the_fermi_level": {"−1.5 to 0 eV": 1.41, "−0.3 to 0 eV": 0.46, "0 to 0.3 eV": 0.59, "0 to 1.5 eV": 0.47}, "shares_at_the_fermi_level_percent": {"Ni 3d": 53, "Co 3d": 20, "Zn 3d": 1, "the rest": 26}, "states_at_the_fermi_level_per_eV_per_atom_of_its_element": {"Co 3d": 0.84, "Ni 3d": 0.46, "Zn 3d": 0.01}}, "ground_state": {"method": "r²SCAN", "program": "our DFT code", "energy_above_hull_meV_per_atom": 28, "magnetic_order": "ferromagnetic", "kind_of_order_is_decided_in_this_method": false}, "notes_on_the_results": {"notes": ["Within 1.5 eV of the Fermi level the density of states, per eV and atom and averaged over about 0.1 eV, is highest (2.71) at −1.10 eV. It stays above half of that from −2.73 to −0.83 eV, which reaches beyond those 1.5 eV. Within 1.5 eV of the Fermi level it is lowest (0.29) at the upper end of that range.", "The remaining notes are on the crystal's structure and ground state.", "The magnetic order is undecided, since the lowest states are too close to rank with confidence."]}, "run_times": {"this_property": ["Our DFT code, r²SCAN single point with density of states (10 atoms, 507 k-points, 2,500-point k-mesh for the density of states, spin-polarised): 61 s on 16 vCPUs (AMD EPYC)."]}}